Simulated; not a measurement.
{"formula": "RaAc2PtO5", "space_group": "P4/mbm", "property": "relaxed structure and formation energy", "method": {"name": "r²SCAN", "program": "dft", "known_error": "On oxides and halides in our tests, it missed measured formation enthalpies by 0.07 eV per atom and volumes by 1% on average."}, "notes": ["A learned potential took the relaxation's first steps, and DFT finished it. No distortion of lower symmetry was looked for, except any that an order of spins or orbitals brings, so the crystal may be unstable against one.", "The values with spin–orbit coupling rest on a further run, with no atom moved. All the others leave it out.", "The hull is built from a list of measured and predicted phases of these elements, in the same method. Most of those were relaxed by a learned potential and then loosely by DFT, which in a few left the potential's cell as it was.", "In our tests the cohesive energies of 22 transition metals missed by 0.4 eV per atom on average, and a compound carries its elements' errors in proportion.", "A label such as O1 counts that element's sites, in the structure's order.", "The formation energy is relative to bcc Ra, fcc Pt, fcc Ac and O₂ molecules.", "Our list of phases has no other structure of this formula, so none was compared.", "Nearly all the compounds of Ra from which the hull is built are copies of like elements' compounds, so a missing competing phase is likelier than usual.", "Radium and actinium have no stable isotopes, so this crystal is radioactive.", "In our tests on compounds of Rh, Ir, Pd, Pt or Au with oxygen or a halogen, the gap in r²SCAN was typically 30 to 50% narrower than HSE06's, which may itself be too wide.", "With spin–orbit coupling a gap in r²SCAN is usually too narrow, so it needn't be nearer the real one than the gap without."], "values": {"formation_energy_eV_per_atom": -2.822, "energy_above_hull_meV_per_atom": 0, "cohesive_energy_eV_per_atom": 5.98, "band_gap_eV": 2.77, "gap_is_direct": false, "least_direct_gap_eV": 3.17, "density_g_per_cm3": 10.25, "volume_Å3_per_atom": 17.19, "magnetic_order": "none", "formation_energy_with_spin_orbit_eV_per_atom": -2.816, "band_gap_with_spin_orbit_eV": 2.63, "least_direct_gap_with_spin_orbit_eV": 2.86, "dimensions_of_bonding": 3, "is_polar": false, "nearest_neighbours_Å": {"Pt–O": 2.03, "Ac–O": 2.44, "Ra–O": 3.02}, "neighbours": {"Ra": "10 O (2 at 3.02 and 8 at 3.14 Å)", "Pt": "4 O at 2.03 Å [PtO₄ square]", "Ac": "8 O (2 at 2.44, 2 at 2.64 and 4 at 2.74 Å)", "O1": "4 Ac at 2.64 Å and 2 Ra at 3.02 Å", "O2": "1 Pt at 2.03 Å, 3 Ac (1 at 2.44 and 2 at 2.74 Å) and 2 Ra at 3.14 Å"}, "shortest_distances_of_other_pairs_Å": {"Pt–Ac": 3.5, "Ac–Ac": 3.55, "Ra–Pt": 3.58}, "lowest_mixture_of_other_formulas": [{"formula": "Ac2O3", "space_group": "P-3m1", "share_of_atoms": 0.556, "formation_energy_eV_per_atom": -3.6, "structure_is_from": "the Materials Project"}, {"formula": "Ra4Pt3O9", "space_group": "P1", "share_of_atoms": 0.296, "formation_energy_eV_per_atom": -1.839, "structure_is_by_analogy": true}, {"formula": "Ra2PtO3", "space_group": "Immm", "share_of_atoms": 0.111, "formation_energy_eV_per_atom": -2.029, "structure_is_by_analogy": true}, {"formula": "Pt", "share_of_atoms": 0.037}], "energy_above_that_mixture_meV_per_atom": -52}, "structure": {"cell": {"a": 7.162, "c": 6.03}, "sites": [["Ra", "2a", 0, 0, 0], ["Pt", "2d", 0, 0.5, 0], ["Ac", "4h", 0.1752, 0.6752, 0.5], ["O", "2b", 0, 0, 0.5], ["O", "8k", 0.3617, 0.8617, 0.2434]], "relaxed_in": "r²SCAN", "before_relaxation": {"source": "a guess, made by putting other elements into another crystal's structure, with its cell estimated from like compounds, by learned potentials and a fit to DFT's volumes", "space_group": "P4/mbm", "cell": {"a": 7.16, "c": 6.026}, "sites": [["Ra", "2a", 0, 0, 0], ["Pt", "2d", 0, 0.5, 0], ["Ac", "4h", 0.1752, 0.6752, 0.5], ["O", "2b", 0, 0, 0.5], ["O", "8k", 0.3626, 0.8626, 0.2489]]}}, "notes_on_the_results": {"notes": ["Through its 10 O, Ra shares faces with 8 Ac, edges with 4 Ra and 4 Pt, and corners with 2 Ra and 8 Ac. Through its 4 O, Pt shares edges with 4 Ra and 4 Ac, and corners with 4 Ac. Through its 8 O, Ac shares faces with 4 Ra and 5 Ac, edges with 2 Pt, and corners with 4 Ra, 2 Pt and 2 Ac.", "The relaxed crystal is itself among the listed phases, one built by analogy with a form of BaLa₂PtO₅.", "No moments survive from a start with parallel spins.", "The band gap is indirect, from Z to M. The least direct gap lies at M."]}, "run_times": {"relaxation_and_ground_state": ["The learned potential PET-MAD, first guess at the structure, which DFT may not use (18 atoms): 14 s on 4 vCPUs (Intel Xeon).", "r²SCAN single point, 3 runs (18 atoms): from 24 s (24 k-points) to 87 s (36 k-points, spin-polarised) on 4 vCPUs (Intel Xeon), summing to 3.0 min.", "r²SCAN relaxation (18 atoms, 36 k-points, 6 steps): 2.5 min on 4 vCPUs (Intel Xeon).", "r²SCAN single point with band energies (18 atoms, 36 k-points, bands at 38 k-points): 11 s on 16 vCPUs (Intel Xeon).", "r²SCAN single point with band energies, 2 runs (18 atoms, 36 k-points): 38 s (bands at 11 k-points) and 64 s (bands at 32 k-points) on 4 vCPUs (Intel Xeon).", "r²SCAN+SOC single point with band energies, 2 runs (18 atoms, 24 k-points): 1.9 min (bands at 11 k-points) and 3.8 min (with a search for the band edges over many further k-points) on 16 vCPUs.", "Together these used 2.1 vCPU-hours."]}}